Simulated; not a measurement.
{"formula": "C10H22MnN4O16P4", "space_group": "P-1", "property": "magnetic ground state among collinear orders", "method": {"name": "r²SCAN+U+rVV10 (U = 1.7 eV on Mn)", "program": "dft", "known_error": "On oxides and halides with a U in our tests, it told rightly whether a magnet has a net moment or is an antiferromagnet in 158 of 184, missed measured ordered moments by 0.3 μB on average, and gave an order to 10 of 11 that really have none. Its competing phases and elements may have used any of our builds. Put on one zero, their energies agreed within 0.13 meV per atom in nine of ten, but about one magnetic run in fifty ended in another state."}, "notes": ["The moments are spins alone, and a site's is that within a sphere whose radius is about 0.4 of its atom's shortest bond.", "In our tests on oxides of divalent Mn or Ni, the gap in r²SCAN with a U was mostly too narrow, by up to 1.8 eV."], "caution": "Some of these results are doubtful; see the notes after them.", "values": {"magnetic_order": "ferromagnetic", "kind_of_order_is_decided_in_this_method": false, "net_moment_μB_per_formula_unit": 5.0, "magnetisation_T": 0.11, "site_moments_μB": {"Mn": 4.25}}, "structure": {"cell": {"a": 7.197, "b": 8.69, "c": 9.412, "alpha": 105.26, "beta": 108.71, "gamma": 98.05}, "sites": [["N", "2i", 0.1625, 0.9215, 0.4184], ["N", "2i", 0.2504, 0.8429, 0.624], ["H", "2i", 0.0128, 0.624, 0.5365], ["H", "2i", 0.0143, 0.6836, 0.9992], ["H", "2i", 0.095, 0.2807, 0.7324], ["H", "2i", 0.1631, 0.9936, 0.3457], ["H", "2i", 0.2465, 0.7554, 0.0408], ["H", "2i", 0.26, 0.8094, 0.834], ["H", "2i", 0.323, 0.5373, 0.3873], ["H", "2i", 0.3468, 0.5288, 0.0316], ["H", "2i", 0.3911, 0.4561, 0.6469], ["H", "2i", 0.4191, 0.0702, 0.6275], ["H", "2i", 0.4711, 0.9524, 0.8481], ["Mn", "1a", 0, 0, 0], ["C", "2i", 0.0262, 0.7761, 0.3816], ["C", "2i", 0.0804, 0.7271, 0.5117], ["C", "2i", 0.2969, 0.9606, 0.5653], ["C", "2i", 0.3668, 0.8327, 0.7776], ["C", "2i", 0.482, 0.6966, 0.7711], ["P", "2i", 0.3452, 0.2859, 0.3369], ["P", "2i", 0.3803, 0.2763, 0.016], ["O", "2i", 0.1174, 0.7845, 0.0338], ["O", "2i", 0.1895, 0.1235, 0.2482], ["O", "2i", 0.2302, 0.1119, 0.9382], ["O", "2i", 0.2302, 0.4264, 0.3219], ["O", "2i", 0.2622, 0.4157, 0.0137], ["O", "2i", 0.3366, 0.5417, 0.6991], ["O", "2i", 0.4626, 0.6991, 0.0567], ["O", "2i", 0.4693, 0.3117, 0.5084]], "relaxed_in": "r²SCAN+U+rVV10 (U = 1.7 eV on Mn)", "starting_structure": "a measured one from the Crystallography Open Database"}, "ground_state": {"method": "r²SCAN+U+rVV10", "program": "dft", "energy_above_hull_meV_per_atom": 195}, "notes_on_the_results": {"notes": ["The magnetic order is undecided, since the lowest states are too close to rank with confidence. One of them has opposed spins and no net moment, and the values are for another. The spins lie 7.2 Å or more apart and hardly couple, so they would be paramagnetic at all but the lowest temperatures.", "This is the lowest state found from eight collinear starts. With the full k-points, and relaxed only where that promised a gain, the best other state, in which the share of Mn–Mn pairs that are opposed is all at 7.20 Å, none at 8.69 Å and none at 9.41 Å, lies within 0.1 meV per Mn of it."]}}